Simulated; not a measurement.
{"formula": "Tl2MnTi2Se6", "space_group": "C2/m", "property": "effective masses", "method": {"name": "r²SCAN+rVV10 without spin–orbit coupling or phonons, as the bare bands' conductivity masses, averaged over each edge's carriers at 300 K", "program": "The DFT code and BoltzTraP2 26.3.1", "known_error": "We have no test on magnets, whose masses depend strongly on the functional."}, "notes": ["A carrier's mass is the harmonic mean over directions.", "The distance to the next band is the least at one k-point, among the states within 0.1 eV of the edge.", "A density-of-states mass is that of one band with both spins which would hold as many carriers.", "Spin–orbit coupling on its heavy atoms can change the masses markedly.", "The moments are held in their order, which a real crystal may have lost at 300 K. Another order, even of nearly the same energy, can halve or double a heavy mass.", "Coordinates of k are in the reciprocal axes of the conventional cell.", "The remaining notes are on the crystal's structure and ground state.", "r²SCAN+rVV10 can choose the wrong magnetic order, or give one to a crystal that really has none."], "caution": "Some of these results are doubtful; see the notes after them.", "structure": {"cell": {"a": 6.45, "b": 11.175, "c": 7.936, "beta": 105.26}, "sites": [["Tl", "4g", 0, 0.1632, 0], ["Mn", "2c", 0, 0, 0.5], ["Ti", "4h", 0, 0.3318, 0.5], ["Se", "4i", 0.2858, 0, 0.3091], ["Se", "8j", 0.2348, 0.1707, 0.6912]], "relaxed_in": "r²SCAN+rVV10", "starting_structure": "a calculated one from the Alexandria database"}, "values": {"electron_mass_mₑ": 1.1, "electron_masses_by_direction_mₑ": {"at 5° from a": 0.62, "at 5° from the normal to the ab plane": 1.6, "along b": 2.2}, "electron_density_of_states_mass_mₑ": 1.5, "effective_density_of_conduction_states_at_300_K_per_cm3": 4.5e+19, "conduction_bottom_at": "near k = (0.59, 0.06, −0.3)", "distance_to_the_next_conduction_band_of_its_spin_eV": 0.02, "distance_to_the_conduction_bottom_of_the_other_spin_eV": 0.09, "hole_mass_mₑ": 0.46, "hole_masses_by_direction_mₑ": {"along [101]": 0.32, "along b": 0.47, "at 12° from [10−1]": 0.8}, "hole_density_of_states_mass_mₑ": 0.98, "effective_density_of_valence_states_at_300_K_per_cm3": 2.4e+19, "valence_top_at": "zone-boundary point k = (0.5, 0.5, 0)", "distance_to_the_next_valence_band_of_its_spin_eV": 0.07, "distance_to_the_valence_top_of_the_other_spin_eV": 0.07}, "ground_state": {"method": "r²SCAN+rVV10", "program": "dft", "energy_above_hull_meV_per_atom": 22, "magnetic_order": "ferromagnetic"}, "notes_on_the_results": {"notes": ["HSE06 puts the valence top near k = (0, 0.36, 0.5), so the holes' masses may differ from these.", "The gap of these bands, 0.24 eV, is well under HSE06's, 0.71, but HSE06 can overstate the gaps of such compounds, so either may be the nearer.", "The real crystal may be a metal, without these band edges.", "The remaining notes are on the crystal's structure and ground state.", "Calculated moments can open a gap as narrow as this crystal's in one that is really a metal, as r²SCAN's do in TaSe₂, though a real gap may also be wider."]}, "run_times": {"this_property": ["r²SCAN+rVV10 single point with band energies, 6 runs (11 atoms, 192 k-points, spin-polarised): from 25 s (bands at 1 k-point) to 76 s (bands at 320 k-points) on 16 vCPUs (Intel Xeon), summing to 4.8 min.", "BoltzTraP2, band interpolation and Boltzmann transport (11 atoms, 15 bands, 579 irreducible k-points): 11 s on 4 vCPUs (AMD EPYC).", "Together these used 78 vCPU-minutes."]}}